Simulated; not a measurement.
{"formula": "Sr6Ti3MoO14", "space_group": "Pmm2", "property": "orbital make-up of the electronic states", "method": {"name": "r²SCAN+U (U = 1.4 eV on Ti and 2.7 eV on Mo), with Löwdin's projections of the states", "program": "our DFT code", "known_error": "In our tests on eleven compounds of Cr to Ni, VASP's U, which acts on other orbitals than our DFT code's, gave the d states 1 to 9 points more of the valence edge, in one made the lowest empty state another band's, and moved the d states' centre up by up to 0.4 eV and the anion's p down by up to 0.6 in the five where those were compared, while another choice of orbitals often changes a share by 10 to 60% of itself."}, "notes": ["Our DFT code projects the states on free atoms' orbitals, made orthogonal by Löwdin's method, and our own script averages over energy, so counts and shares are approximate.", "A shell's centre is the mean energy of the middle 80% of its filled states, over all its element's atoms, and its marks are the means around their 10% and 90% points. Its count includes its share of the bonds, so a formally empty shell has one too.", "What a shell has below the lowest energy that is counted, as in the 2s bands of N, O and F, is left out, so its count can be short.", "Energies are from the Fermi level, and states are counted down to −12 eV. A shell may have gaps between its marks, so its centre is a mean and needn't be a level. Weight in a distant band can pull a mark far out, and the centre too.", "The U lowers the filled states of the shell that it acts on and raises the empty ones, so these figures depend on its size.", "Densities of states are of both spins, and are converged to about 5%, except beside narrow peaks and in dips. Those at the Fermi level are averaged over about 0.1 eV, so beside a steep edge they take in its tail.", "The rest of the states lies in shells that aren't named, such as most elements' outer s, or in no orbital, as between the atoms. Most metals' empty p shells aren't projected on, so their neighbours' counts and shares take in part of that weight.", "The empty d shell of Sr is projected on for the shares, and not for the counts.", "The d shell of Sr is wide enough to take in part of the neighbours' states, so its weight at the Fermi level can be too high.", "The remaining notes are on the crystal's structure and ground state.", "r²SCAN+U can choose the wrong magnetic order, or give one to a crystal that really has none.", "With a U, an order of the d orbitals can distort a crystal far more than it really does."], "caution": "The crystal's structure or ground state is in some doubt; see the notes after the results.", "values": {"filled_shells": {"Ti 3d": {"electrons_per_atom": 1.9, "centre_eV": -5.13, "lower_mark_eV": -6.2, "upper_mark_eV": -3.6}, "Mo 4d": {"electrons_per_atom": 3.8, "centre_eV": -4.5, "lower_mark_eV": -7.3, "upper_mark_eV": -0.5}, "O 2p": {"electrons_per_atom": 5.1, "centre_eV": -4.08, "lower_mark_eV": -6.0, "upper_mark_eV": -2.5}}, "states_at_the_fermi_level_per_eV_per_atom": 0.028, "mean_states_per_eV_per_atom_in_ranges_from_the_fermi_level": {"−1.5 to 0 eV": 0.056, "−0.3 to 0 eV": 0.03, "0 to 0.3 eV": 0.028, "0 to 1.5 eV": 0.11}, "shares_at_the_fermi_level_percent": {"Mo 4d": 63, "O 2p": 29, "Sr 4d": 4, "Ti 3d": 1, "the rest": 3}, "states_at_the_fermi_level_per_eV_per_atom_of_its_element": {"Sr 4d": 0.004, "Ti 3d": 0.002, "Mo 4d": 0.43, "O 2p": 0.014}}, "structure": {"cell": {"a": 3.903, "b": 3.94, "c": 20.499}, "sites": [["Sr", "1a", 0, 0, 0], ["Sr", "1a", 0, 0, 0.1816], ["Sr", "1a", 0, 0, 0.3758], ["Sr", "1d", 0.5, 0.5, 0.5049], ["Sr", "1d", 0.5, 0.5, 0.6875], ["Sr", "1d", 0.5, 0.5, 0.8701], ["Ti", "1a", 0, 0, 0.5909], ["Ti", "1a", 0, 0, 0.7842], ["Ti", "1d", 0.5, 0.5, 0.0865], ["Mo", "1d", 0.5, 0.5, 0.284], ["O", "1a", 0, 0, 0.4958], ["O", "1a", 0, 0, 0.6877], ["O", "1a", 0, 0, 0.8795], ["O", "1b", 0, 0.5, 0.0881], ["O", "1b", 0, 0.5, 0.2834], ["O", "1b", 0, 0.5, 0.5924], ["O", "1b", 0, 0.5, 0.7829], ["O", "1c", 0.5, 0, 0.0876], ["O", "1c", 0.5, 0, 0.2834], ["O", "1c", 0.5, 0, 0.5924], ["O", "1c", 0.5, 0, 0.783], ["O", "1d", 0.5, 0.5, 0.1825], ["O", "1d", 0.5, 0.5, 0.3857], ["O", "1d", 0.5, 0.5, 0.9912]], "relaxed_in": "r²SCAN+U (U = 1.4 eV on Ti and 2.7 eV on Mo)", "starting_structure": "a guess, made by putting other elements into another crystal's structure, and relaxing or resizing it with learned potentials"}, "ground_state": {"method": "r²SCAN+U", "program": "our DFT code", "energy_above_hull_meV_per_atom": 7, "magnetic_order": "antiferromagnetic", "kind_of_order_is_decided_in_this_method": false}, "notes_on_the_results": {"notes": ["Within 1.5 eV of the Fermi level the density of states, per eV and atom and averaged over about 0.1 eV, is highest (0.29) at the upper end of that range. Unaveraged, it is under 0.002, as in a gap or a very light band, from about −2.03 to −1.18 eV.", "The remaining notes are on the crystal's structure and ground state.", "The crystal's structure is within 0.1 Å of space group P4mm.", "The crystal's relaxation began in space group P4mm with 24 atoms in the primitive cell, and didn't keep that symmetry.", "The magnetic order is undecided, since the states that were compared may fill their orbitals differently.", "The electrons with a U may settle in several states, and this is the lowest that a search found in this cell.", "The ground state's Fermi level lies about 1.2 eV above a gap of about 0.8 eV, with 4 electrons between them for every 48 atoms.", "The crystal comes out as a metal with its U, which suits insulators: a U favours moments, and an order of charges or orbitals that would open a gap can be missed."]}, "run_times": {"this_property": ["Our DFT code, r²SCAN+U single point with density of states, 2 runs (48 atoms, 225 k-points, 1,377-point k-mesh for the density of states, spin-polarised): 20 to 30 min each on 16 vCPUs (AMD EPYC).", "Of these, the runs added for the analysis of the shells (methods run: r²SCAN+U) used 7.9 vCPU-hours.", "Of these, the runs added for the analysis of the Fermi level (methods run: r²SCAN+U) used 5.4 vCPU-hours.", "A calculation may also rest on runs that weren't added for it."]}}